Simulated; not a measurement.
{"formula": "Ba2ScTeO6", "space_group": "Fm-3m", "property": "electric field gradients and quadrupole couplings", "method": {"name": "r²SCAN", "program": "dft", "known_error": "In our tests on 74 crystals, 83 quadrupole couplings of various elements lay typically 10% from the measured ones, and within 25% four times in five, though small ones can be far off."}, "notes": ["The gradients are for atoms at rest. Vzz is the tensor's principal value of largest size. A coupling is the size of eQVzz/h, for the isotope's tabulated quadrupole moment Q (Stone, IAEA, INDC(NDS)-0833, 2021).", "Spin–orbit coupling is left out, which can move the gradients at and beside Te. In our tests it moved some heavy elements' by next to nothing, and Bi's in Bi₂Se₃ by over half."], "caution": "The crystal's structure or ground state is in some doubt; see the notes after the results.", "structure": {"cell": {"a": 8.328}, "sites": [["Ba", "8c", 0.25, 0.25, 0.25], ["Sc", "4a", 0, 0, 0], ["Te", "4b", 0.5, 0.5, 0.5], ["O", "24e", 0.253, 0, 0]], "relaxed_in": "r²SCAN", "starting_structure": "a calculated one from the Open Quantum Materials Database"}, "values": {"sites": {"Ba": {"Vzz_1e21_V_per_m2": 0.0}, "Sc": {"Vzz_1e21_V_per_m2": 0.0}, "Te": {"Vzz_1e21_V_per_m2": 0.0}, "O": {"Vzz_1e21_V_per_m2": 8.3, "asymmetry": 0.0, "Vzz_axis": "along ⟨100⟩ (along its bonds to Sc and Te)", "isotope": "17O", "quadrupole_coupling_size_MHz": 5.14, "highest_NQR_line_MHz": 1.54}}}, "ground_state": {"method": "r²SCAN", "program": "dft", "energy_above_hull_meV_per_atom": 93, "magnetic_order": "none", "kind_of_order_is_decided_in_this_method": false}, "notes_on_the_results": {"notes": ["Among the atoms of O, Vzz lies along 3 different directions.", "By Löwdin's projections, O's p orbital along the axis of Vzz holds 1.52 electrons, and the two across it 1.75 each on average. These counts move charge from anions to cations, so they compare only between sites with like neighbours, and to about 0.03 electron. In our tests such counts followed large changes of a gradient, but not always those of about 10%.", "The remaining notes are on the crystal's structure and ground state.", "The magnetic order is undecided, since the lowest states are too close to rank with confidence.", "By the formula's charges, its Te has a partly filled s shell, so in the real crystal those ions may split into two valences and open a gap. In our tests BaBiO₃, SrBiO₃ and BiO₂ were metals with one Bi site, but had gaps in lower forms with two."]}, "run_times": {"this_property": ["r²SCAN single point with electric field gradients, 2 runs (10 atoms): 11 s (11×11×11 k-mesh) and 17 s (14×14×14 k-mesh) on 4 vCPUs (AMD EPYC).", "r²SCAN single point (10 atoms, 9×9×9 k-mesh): 9 s on 4 vCPUs (AMD EPYC).", "Together these used 2.5 vCPU-minutes."]}}